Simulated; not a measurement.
{"film": "hydrogenated amorphous silicon carbide (SiC:H) with 42% H", "guest": "Nb", "charge": "0", "method": "Plane-wave PAW DFT in our DFT code, at Γ, in fixed periodic cells with one added atom of the guest. Many starts were proposed by a learned potential, and r²SCAN found every structure here, with a cutoff of 330 eV, coarse grids and a held total spin. Energies are single points at those structures, with a free spin and the program's search for lower electronic states, in r²SCAN, r²SCAN+rVV10 and PBEsol at 570 eV, and in HSE06 and DD-PBE0 at 510 eV. (The cutoffs are smooth, and the program's warnings quote their upper ends, 10% higher.) Another method may prefer another site, spin or path than r²SCAN's. DD-PBE0 is PBE0 with 1/ε∞ of exact exchange, here 0.24. A full shell with a wide gap was tested for a magnetic state only in r²SCAN. There is no spin–orbit coupling, and no thermal or zero-point term. A cell's highest filled and lowest empty Kohn–Sham levels are given where they lie at the guest, shifted for its images, which can put them outside the gap.", "cells": "The film is modelled by 5 periodic cells, with no surface, which were chosen from 12 for a low energy and a wide gap. Each was built from chosen groups, with no dangling bond, by Wooten, Winer and Weaire's bond switching on our own rough springs, at a chosen 1.95 g/cm³, so its chemistry is assumed, and a deposited film has more defects. The learned potential PET-MAD-S 1.6 then relaxed each, with or without a brief anneal, and kept whichever of 70 or more local disturbances lowered it, and r²SCAN+rVV10 relaxed it to zero stress. This record uses 3 of them.", "check_against_measurements": "This film and charge haven't been checked. In the method's main check, which it missed, singly charged ions' barriers in SiO₂ and As₂Se₃ were about a quarter too low. Six looser comparisons were from 56% too low to 31% too high, and four disputed or doubtful measurements were missed by factors of 2 to 9.", "known_errors": "Cells' barriers scatter by a median 21% of their mean. A missed chain leaves a barrier too high, and a missed site too low. Searched twice as hard from another seed, 11 barriers under 2.8 eV moved by a mean of 7% (37% at worst). Higher ones are usually too high: 11 moved by a mean of 12% (39% at worst), mostly downwards. The RPA, at r²SCAN's structures, differed from 113 full shells' barriers by a mean of 4%, and VASP's r²SCAN from 14 barriers by 1%. In cells four times as large, 9 barriers at charge +1 moved by a mean of 1.4%, and 3 other saddles weren't found again. Real films have rarer and deeper traps, and other defects, than a few small cells do.", "film_alone": {"atoms_in_a_cell": {"Si": 40, "C": 44, "H": 60}, "density_g_per_cm3": 1.98, "r²SCAN_permittivity_at_Γ_as_a_median_of_three_cells": {"static": 5.76, "optical": 4.25}, "gap_at_Γ_eV": {"r²SCAN": 3.09, "r²SCAN+rVV10": 3.06, "PBEsol": 2.67, "HSE06": 3.7, "DD-PBE0": 4.37}}, "definitions": "A cell's barrier is the highest top on the lowest chain of hops found that takes the guest from its lowest site to a site at least 10 Å away, and counts from the lowest site. The search, in r²SCAN, pulled the guest from the low sites in many directions, ran elastic bands between some of them, converged the saddles that mattered, and relaxed to both sides of each. The other methods were run only at the first site and r²SCAN's one or two highest tops, so they can miss their own highest. It's that atom's own barrier, with no field and no other defect. The charge is the whole cell's, and the barrier has no correction for its images. The film's strain energy is that of its atoms as they stand, with the guest taken away, over the untouched film. Its lasting change compares the last site with the first, each emptied and relaxed. Two of the film's atoms count as bonded up to 0.33 Å over their covalent radii's sum, unless both are Si, Ge, B or P and they share two or more N, O or C neighbours. A bond is listed as broken or made only if their distance also changes by over 0.5 Å, and a metal's contacts with metals, Si or Ge aren't listed.", "this_charge's_mean_energy_over_the_stablest_at_mid-gap_eV": {"r²SCAN": 0.0, "HSE06": 0.0}, "mean_barrier_eV": {"r²SCAN": 3.88, "r²SCAN+rVV10": 3.87, "PBEsol": 4.24, "HSE06": 4.01, "DD-PBE0": 4.02}, "methods_spread_percent_of_r²SCAN's": 10, "methods_agree_on_the_cells'_order": false, "rates": {"about": "log₁₀ of the rate a second of such a move, from each method's mean barrier, with an assumed prefactor of 10¹³ a second, no field, and the film and the charge unchanged. An error of 0.2 eV is 1.5 powers of ten at 400 °C.", "100 °C": {"r²SCAN": -39.4, "r²SCAN+rVV10": -39.3, "PBEsol": -44.3, "HSE06": -41.2, "DD-PBE0": -41.3, "r²SCAN's_slowest_and_fastest_cells": [-51.7, -31.5]}, "400 °C": {"r²SCAN": -16.0, "r²SCAN+rVV10": -16.0, "PBEsol": -18.7, "HSE06": -17.0, "DD-PBE0": -17.1, "r²SCAN's_slowest_and_fastest_cells": [-22.8, -11.6]}}, "by_cell": {"cell 1": {"search": "4 paths that a learned potential proposed, 466 pulls (203 of them drawing together atoms of the film that had lost a bond) and 20 bands met 326 sites and 39 converged saddles, in 25,926 force calls, of which the last 7,611 gained little or nothing.", "barrier_eV": {"r²SCAN": 3.56, "r²SCAN+rVV10": 3.59, "PBEsol": 3.8, "HSE06": 3.57, "DD-PBE0": 3.58}, "r²SCAN": {"lowest_site": {"film's_bonds_changed": {"broken": {"C–H": 1}}, "neighbours_Å": "H 1.77, H 1.82, H 1.85, C 2.42, C 2.53, Si 2.73", "cell's_moment_μB": 1.0, "guest's_Hirshfeld_moment_μB": 0.71, "highest_filled_level": {"over_the_film's_valence_edge_eV": 0.75, "share_on_the_guest": 0.45}, "lowest_empty_level": {"over_the_film's_valence_edge_eV": 2.12, "share_on_the_guest": 0.35}, "film's_strain_energy_eV": 6.41, "atoms_within_3.6_Å_of_the_guest_xyz": "H 1.32 -0.52 1.07; H 0.75 1.38 0.92; H 1.60 -0.59 -0.73; Si 0.88 -0.36 -2.22; C -0.40 -2.38 0.16; C -2.09 1.26 -0.67; H -1.89 1.70 0.32; Si -0.79 1.74 -1.94; Si 0.58 2.74 -0.22; H 2.80 0.48 0.69; Si -2.93 -0.44 -0.55; C -2.83 -1.32 1.18; Si -1.42 -2.60 1.67; H 0.39 -1.77 3.03; Si -1.74 -2.92 -1.03; C -2.51 -1.50 -2.08"}, "highest_top": {"distance_from_the_lowest_site_Å": 3.5, "film's_bonds_changed_since_then": {"broken": {"Si–H": 1, "Si–C": 1}, "made": {"C–H": 1}}, "neighbours_Å": "H 1.75, C 2.10, H 2.10, H 2.11, Si 2.38, C 2.52", "cell's_moment_μB": 1.0, "guest's_Hirshfeld_moment_μB": 1.49, "highest_filled_level": {"over_the_film's_valence_edge_eV": 1.46, "share_on_the_guest": 0.59}, "film's_strain_energy_eV": 5.71, "atoms_within_3.6_Å_of_the_guest_xyz": "H -1.43 0.54 0.84; C 0.63 2.00 -0.04; H 1.36 1.46 0.64; H 0.31 -0.29 -2.06; Si -0.12 0.10 2.38; H -0.12 2.40 0.66; C -0.39 -1.76 1.76; H 2.36 0.54 -1.30; H -2.84 -0.42 0.10; H -0.66 1.90 -2.19; C -0.16 -0.78 -2.91; Si -1.60 -2.54 0.58; H -2.21 0.80 -2.01; H -0.11 2.25 2.36; H 2.27 0.31 2.34; C -3.08 -1.48 0.15; C 1.55 0.42 3.16"}, "hops": [{"top_eV": 2.48, "top_is": "the highest point of a pull or a band, as no saddle converged", "neighbours_at_the_top_Å": "H 1.78, H 2.13, H 2.17, Si 2.46", "next_site_eV": 1.31, "neighbours_there_Å": "H 1.80, C 2.11, H 2.20, Si 2.36, H 2.42, Si 2.80", "guest_moves_Å": 3.5, "film's_largest_move_Å": 2.0, "lesser_sites_passed": 3}, {"top_eV": 2.84, "neighbours_at_the_top_Å": "H 1.76, H 2.23, Si 2.35, Si 2.52, C 2.53, Si 2.60", "next_site_eV": 2.03, "neighbours_there_Å": "C 2.19, H 2.21, Si 2.35, C 2.50, Si 2.50, Si 2.62", "guest_moves_Å": 1.1, "film's_largest_move_Å": 2.7, "lesser_sites_passed": 1}, {"top_eV": 3.56, "top_is": "the highest point of a pull or a band, as no saddle converged", "neighbours_at_the_top_Å": "H 1.75, C 2.10, H 2.10, H 2.11, Si 2.38, C 2.52", "next_site_eV": 1.47, "neighbours_there_Å": "H 1.78, H 1.87, C 1.94, H 2.28, Si 2.58", "guest_moves_Å": 4.6, "film's_largest_move_Å": 2.9, "lesser_sites_passed": 5}, {"top_eV": 2.85, "top_is": "the highest point of a pull or a band, as no saddle converged", "neighbours_at_the_top_Å": "H 1.74, H 1.91, H 1.94, H 2.53, Si 2.56, C 2.81", "next_site_eV": 1.42, "neighbours_there_Å": "H 1.73, H 1.75, H 2.25, H 2.25, Si 2.66", "guest_moves_Å": 0.4, "film's_largest_move_Å": 2.0, "lesser_sites_passed": 2}, {"top_eV": 2.39, "top_is": "the highest point of a pull or a band, as no saddle converged", "neighbours_at_the_top_Å": "H 1.85, H 1.85, H 1.98, Si 2.32, H 2.40, H 2.53, Si 2.57", "next_site_eV": 1.73, "neighbours_there_Å": "H 1.78, H 1.78, H 2.08, H 2.30, Si 2.65", "guest_moves_Å": 1.0, "film's_largest_move_Å": 2.4, "lesser_sites_passed": 1}, {"top_eV": 3.45, "neighbours_at_the_top_Å": "H 1.75, H 1.81, H 2.15, H 2.48, Si 2.49", "next_site_eV": 2.57, "neighbours_there_Å": "H 1.73, H 1.75, H 1.75, H 2.08, H 2.16, H 2.41, Si 2.51", "guest_moves_Å": 4.8, "film's_largest_move_Å": 3.8, "lesser_sites_passed": 7}], "film's_bonds_changed_at_the_end": {"broken": {"Si–H": 3}, "made": {"C–H": 1}}, "lasting_change_in_the_film_eV": 3.44}}, "cell 2": {"search": "3 paths that a learned potential proposed, 499 pulls (206 of them drawing together atoms of the film that had lost a bond) and 17 bands met 380 sites and 30 converged saddles, in 27,922 force calls, of which the last 8,335 gained little or nothing.", "barrier_eV": {"r²SCAN+rVV10": 4.73, "PBEsol": 4.59, "HSE06": 4.84, "DD-PBE0": 4.85}, "r²SCAN": {"lowest_site": {"film's_bonds_changed": {"broken": {"Si–C": 3, "Si–H": 1}, "made": {"Si–Si": 1, "Si–H": 1}}, "neighbours_Å": "H 2.06, C 2.15, C 2.15, C 2.26, Si 2.55", "cell's_moment_μB": 1.0, "guest's_Hirshfeld_moment_μB": 0.7, "highest_filled_level": {"over_the_film's_valence_edge_eV": 0.66, "share_on_the_guest": 0.53}, "lowest_empty_level": {"over_the_film's_valence_edge_eV": 2.04, "share_on_the_guest": 0.45}, "film's_strain_energy_eV": 5.85, "atoms_within_3.6_Å_of_the_guest_xyz": "H -0.51 0.62 1.90; C 1.18 1.79 0.12; C 1.20 -1.15 1.37; C -0.81 -0.49 -2.05; Si -2.55 -0.04 0.02; Si 2.25 1.09 -1.28; Si 0.19 -0.46 2.82; Si 0.86 -0.08 -2.75; Si 0.91 -2.74 0.32; H -1.34 -2.61 -0.74; Si -2.11 0.95 -2.03; Si 0.12 3.09 -0.80; Si 2.96 -0.44 1.30; C -1.01 -3.26 0.08; H -3.22 0.47 1.24; C 3.51 0.02 -0.45; H -3.32 -1.23 -0.42; H -2.08 -0.93 2.78"}, "highest_top": {"distance_from_the_lowest_site_Å": 7.6, "film's_bonds_changed_since_then": {"broken": {"Si–Si": 2, "Si–H": 2}, "made": {"Si–C": 3, "Si–H": 1}}, "neighbours_Å": "H 1.77, H 2.22, C 2.24, C 2.39, H 2.39, Si 2.53, Si 2.71", "cell's_moment_μB": 1.0, "guest's_Hirshfeld_moment_μB": 1.4, "lowest_empty_level": {"over_the_film's_valence_edge_eV": 2.03, "share_on_the_guest": 0.39}, "film's_strain_energy_eV": 6.55, "atoms_within_3.6_Å_of_the_guest_xyz": "H 1.21 0.46 -1.21; H -0.64 2.06 0.53; C -1.60 1.53 0.34; C -0.38 -2.35 0.18; H 0.71 -2.26 0.30; Si 0.37 -0.06 2.50; H 1.38 -1.11 1.92; H -0.32 0.20 -2.60; C -1.32 -0.15 -2.35; Si -1.34 -1.84 -1.47; H 1.88 2.03 0.02; Si -2.24 1.19 -1.40; H 2.88 0.82 0.13; Si -2.32 0.37 1.99; C -1.26 -0.96 2.77; H 3.15 -0.88 -0.14; H -0.41 -3.35 -0.27; Si -1.20 -2.59 1.89"}, "hops": [{"top_eV": 3.62, "neighbours_at_the_top_Å": "C 2.09, H 2.11, H 2.19, C 2.37, Si 2.42, Si 2.64", "next_site_eV": 0.63, "neighbours_there_Å": "H 1.79, H 2.01, H 2.08, C 2.30, C 2.34, H 2.54, Si 2.73", "guest_moves_Å": 2.5, "film's_largest_move_Å": 2.6, "lesser_sites_passed": 6}, {"top_eV": 4.13, "neighbours_at_the_top_Å": "H 1.77, H 1.86, H 2.27, H 2.34, H 2.39, H 2.44, C 2.75", "next_site_eV": 3.36, "neighbours_there_Å": "H 1.76, H 1.79, H 2.07, H 2.09, H 2.10, H 2.26, Si 2.52", "guest_moves_Å": 3.5, "film's_largest_move_Å": 1.6, "lesser_sites_passed": 1}, {"neighbours_at_the_top_Å": "H 1.77, H 2.22, C 2.24, C 2.39, H 2.39, Si 2.53, Si 2.71", "next_site_eV": 2.33, "neighbours_there_Å": "H 1.81, C 2.11, Si 2.46, H 2.54, Si 2.60", "guest_moves_Å": 3.0, "film's_largest_move_Å": 2.4, "lesser_sites_passed": 7}, {"top_eV": 4.0, "neighbours_at_the_top_Å": "H 1.94, C 2.12, H 2.24, H 2.26, Si 2.48, Si 2.52", "next_site_eV": 1.05, "neighbours_there_Å": "C 2.06, H 2.46, H 2.46, Si 2.49, Si 2.57, Si 2.75", "guest_moves_Å": 0.1, "film's_largest_move_Å": 3.1, "lesser_sites_passed": 3}, {"top_eV": 4.13, "neighbours_at_the_top_Å": "Si 2.31, C 2.32, Si 2.34, C 2.40, C 2.40, Si 2.51, Si 2.58, C 2.59, Si 2.69", "next_site_eV": 0.2, "neighbours_there_Å": "C 2.15, C 2.17, C 2.41, Si 2.54, Si 2.60, Si 2.67, Si 3.13", "guest_moves_Å": 2.7, "film's_largest_move_Å": 2.6, "lesser_sites_passed": 2}, {"top_eV": 2.66, "neighbours_at_the_top_Å": "C 2.11, C 2.39, Si 2.41, C 2.46, Si 2.51, C 2.53, C 2.60, Si 2.80, Si 2.86", "next_site_eV": 2.56, "neighbours_there_Å": "C 2.13, Si 2.40, C 2.43, C 2.43, C 2.44, Si 2.49, C 2.56, Si 2.58, Si 2.65", "guest_moves_Å": 2.3, "film's_largest_move_Å": 1.6, "lesser_sites_passed": 1}], "film's_bonds_changed_at_the_end": {"broken": {"Si–Si": 3, "Si–C": 3, "Si–H": 1}, "made": {"Si–Si": 2, "Si–C": 2, "Si–H": 1}}, "lasting_change_in_the_film_eV": -0.6}}, "cell 3": {"search": "6 paths that a learned potential proposed, 193 pulls (70 of them drawing together atoms of the film that had lost a bond) and 7 bands met 194 sites and 33 converged saddles, in 13,026 force calls, of which the last 7,783 gained little or nothing.", "barrier_eV": {"r²SCAN": 3.29, "r²SCAN+rVV10": 3.27, "PBEsol": 4.33, "HSE06": 3.62, "DD-PBE0": 3.62}, "r²SCAN": {"lowest_site": {"film's_bonds_changed": {"broken": {"Si–C": 1}}, "neighbours_Å": "H 1.90, H 1.95, C 2.34, Si 2.39, H 2.40, C 2.58, Si 2.59", "cell's_moment_μB": 1.0, "guest's_Hirshfeld_moment_μB": 0.69, "highest_filled_level": {"over_the_film's_valence_edge_eV": 0.8, "share_on_the_guest": 0.34}, "lowest_empty_level": {"over_the_film's_valence_edge_eV": 2.05, "share_on_the_guest": 0.34}, "film's_strain_energy_eV": 2.97, "atoms_within_3.6_Å_of_the_guest_xyz": "H 1.06 -1.07 1.16; H -1.14 -1.51 0.47; C 0.14 1.52 1.78; Si 2.28 0.15 -0.71; H -0.15 -0.05 -2.40; Si 0.65 -0.09 2.43; C -1.14 2.27 -0.49; Si 0.91 2.29 -0.81; Si -1.68 1.72 1.40; Si -1.81 -1.10 1.91; H -2.43 -0.77 -1.36; C -0.72 0.69 -3.00; Si -2.08 1.56 -2.01; H 0.90 -3.15 -0.66; C -3.03 0.23 1.56; C -3.08 0.10 -1.49; H 2.88 0.03 -2.09; C -0.84 -0.54 3.46"}, "highest_top": {"distance_from_the_lowest_site_Å": 7.0, "film's_bonds_changed_since_then": {"broken": {"Si–C": 1, "Si–H": 2}, "made": {"Si–C": 1, "Si–Si": 1}}, "neighbours_Å": "H 1.79, H 1.79, H 2.39, H 2.42, H 2.48", "cell's_moment_μB": 3.0, "guest's_Hirshfeld_moment_μB": 2.44, "highest_filled_level": {"over_the_film's_valence_edge_eV": 0.71, "share_on_the_guest": 0.62}, "film's_strain_energy_eV": 6.07, "atoms_within_3.6_Å_of_the_guest_xyz": "H 1.17 -0.46 -1.27; H 0.54 0.89 1.45; H 0.89 1.63 -1.50; H 0.60 -1.94 1.32; H -1.18 0.30 2.14; H 0.35 2.45 -0.02; H 2.59 -0.21 0.90; C 0.62 2.62 -1.08; H -1.10 -2.68 -0.70; H 1.94 2.16 1.22; C -2.07 0.06 2.75; H 1.00 -2.80 -1.92; H -3.31 -0.01 -1.34"}, "hops": [{"top_eV": 2.69, "top_is": "the highest point of a pull or a band, as no saddle converged", "neighbours_at_the_top_Å": "H 1.69, H 1.99, H 2.19, Si 2.38, Si 2.44, H 2.48", "next_site_eV": 1.02, "neighbours_there_Å": "H 1.72, H 1.92, H 2.22, H 2.23, Si 2.58", "guest_moves_Å": 2.2, "film's_largest_move_Å": 1.4, "lesser_sites_passed": 1}, {"top_eV": 1.41, "top_is": "the highest point of a pull or a band, as no saddle converged", "neighbours_at_the_top_Å": "H 1.75, H 1.85, H 2.07, H 2.26, H 2.47, Si 2.63, Si 2.69, Si 2.98", "next_site_eV": 0.72, "neighbours_there_Å": "H 1.75, H 1.90, H 2.02, H 2.10, H 2.27, H 2.41, H 2.47, Si 2.59", "guest_moves_Å": 0.5, "film's_largest_move_Å": 1.8}, {"top_eV": 1.26, "neighbours_at_the_top_Å": "H 1.75, H 1.89, H 1.97, H 2.19, H 2.19, Si 2.56", "next_site_eV": 0.72, "neighbours_there_Å": "H 1.75, H 1.90, H 2.02, H 2.10, H 2.28, H 2.40, H 2.47, Si 2.59", "guest_moves_Å": 0.0, "film's_largest_move_Å": 1.9, "lesser_sites_passed": 1}, {"top_eV": 2.14, "top_is": "the highest point of a pull or a band, as no saddle converged", "neighbours_at_the_top_Å": "H 1.76, H 1.79, H 2.02, H 2.33, H 2.53, Si 2.69", "next_site_eV": 1.82, "neighbours_there_Å": "H 1.77, H 1.78, H 2.23, H 2.36, Si 2.60", "guest_moves_Å": 3.1, "film's_largest_move_Å": 3.4}, {"top_eV": 3.29, "neighbours_at_the_top_Å": "H 1.79, H 1.79, H 2.39, H 2.42, H 2.48", "next_site_eV": 2.24, "neighbours_there_Å": "H 1.75, H 1.77, H 1.88, H 1.97, H 2.19", "guest_moves_Å": 3.7, "film's_largest_move_Å": 2.3, "lesser_sites_passed": 2}, {"top_eV": 2.61, "neighbours_at_the_top_Å": "H 1.77, H 1.77, H 1.79, H 1.92, H 2.25", "next_site_eV": 1.95, "neighbours_there_Å": "H 1.74, H 1.77, H 1.87, H 2.02, C 2.37, C 2.57, Si 2.65, C 2.74", "guest_moves_Å": 2.0, "film's_largest_move_Å": 3.0}], "film's_bonds_changed_at_the_end": {"broken": {"Si–C": 1, "Si–H": 2}, "made": {"Si–C": 1, "Si–Si": 1, "Si–H": 1}}, "lasting_change_in_the_film_eV": 0.33}}}, "doubts": ["Some of these results are doubtful; see the notes after them."], "notes_on_the_results": {"doubts": ["The highest top in cell 1 is the highest point of a pull or a band, as no saddle converged, so it's rough.", "In cell 1 the guest leaves the film damaged, so a lower way probably exists, which may be a collective one.", "At the highest top in cell 3, in PBEsol, a hole lies in the film, or in a new bond between its anions.", "At the highest top in cell 3, in r²SCAN, r²SCAN+rVV10, HSE06 and DD-PBE0, much of the spin lies in the film, away from the guest.", "At the highest top in cell 3, the state in r²SCAN, r²SCAN+rVV10, PBEsol, HSE06 and DD-PBE0 has a moment of about 3 μB, but the structure was found with 1."]}, "run_times": ["further relaxations at one charge, in r²SCAN at the searches' cutoff, in our DFT code, 3 runs (145 atoms): 137 to 186 s each on one H100.", "a stretch of the search for hops, in r²SCAN at the searches' cutoff, in our DFT code, 8 runs (145 atoms): 544 to 4,250 s each on one H100.", "searches for saddles and their ends with a learned potential, and not DFT, 6 runs (145 atoms): 537 to 1,002 s each on one shared H100.", "saddles from proposed paths, in r²SCAN at the searches' cutoff, in our DFT code, 3 runs (145 atoms): 220 to 449 s each on one H100.", "bands that could complete a lower chain, in r²SCAN at the searches' cutoff, in our DFT code, 4 runs (145 atoms): 17 to 186 s each on one H100.", "single points in r²SCAN, with the search for lower states, in our DFT code, 12 runs (144 to 145 atoms): 108 to 610 s each on 8 vCPUs (AMD EPYC 9755).", "single points in r²SCAN, then r²SCAN+rVV10, then PBEsol, with the search for lower states, in our DFT code, 7 runs (145 atoms): 163 to 431 s each on 8 vCPUs (AMD EPYC 9755).", "single points in HSE06, then DD-PBE0, with the search for lower states, in our DFT code, 7 runs (145 atoms): 23 to 59 s each on one H100.", "relaxations of the film with the guest taken out, in r²SCAN at the searches' cutoff, in our DFT code, 3 runs (144 atoms): 355 to 495 s each on 4 vCPUs (AMD EPYC 9755)."]}